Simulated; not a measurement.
{"formula": "Tl2Sc2NpS6", "space_group": "C2/m", "property": "magnetic ordering temperature, exchange couplings and magnons", "method": {"name": "r²SCAN linear response, with a classical Monte Carlo", "program": "The DFT code and UppASD 6.0.2", "known_error": "Our tests had too few crystals with such spins to give its error."}, "notes": ["These values belong to the calculated collinear order, which may well not be the real one, and another order would have others.", "The spins are turned slightly, with all the electrons free to relax, and the energy is mapped on E = −Σ J e·e over pairs of unit vectors, so a positive J favours parallel spins.", "The response is on a k-mesh of 40 points, with 232 empty bands and a smearing of 0.05 eV.", "The Curie–Weiss temperature is much rougher than an ordering temperature, and can have the wrong sign where couplings compete.", "With the same couplings, quantum spins S would have mean-field and Curie–Weiss temperatures (S + 1)/S times as large as these classical ones.", "The remaining notes are on the crystal's structure and ground state.", "A partly filled 5f shell has several states in r²SCAN, and a calculation can end in one that is up to 0.1 eV per atom above the lowest, with another gap and another ranking of the magnetic orders.", "The ground state's moments on neptunium are the spins alone, without the orbital moments that spin–orbit coupling brings. The real moments on neptunium, and their order, may be quite different, or they may vanish.", "r²SCAN puts the filled 5f levels of neptunium too high and the empty ones too low, so the real gap may be much wider than r²SCAN's.", "With spin–orbit coupling a gap in r²SCAN+rVV10 is usually too narrow, so it needn't be nearer the real one than the gap without.", "r²SCAN+rVV10 can choose the wrong magnetic order, or give one to a crystal that really has none."], "caution": "Some of these results are doubtful; see the notes after them.", "structure": {"cell": {"a": 6.597, "b": 11.482, "c": 7.794, "beta": 106.4}, "sites": [["Tl", "4g", 0, 0.1656, 0], ["Sc", "4h", 0, 0.333, 0.5], ["Np", "2c", 0, 0, 0.5], ["S", "4i", 0.2795, 0, 0.3083], ["S", "8j", 0.234, 0.1717, 0.6913]], "relaxed_in": "r²SCAN+rVV10", "starting_structure": "a calculated one from the Alexandria database"}, "values": {"neel_temperature_K": null}, "ground_state": {"method": "r²SCAN+rVV10", "program": "dft", "energy_above_hull_meV_per_atom": 22, "magnetic_order": "antiferromagnetic", "kind_of_order_is_decided_in_this_method": false}, "notes_on_the_results": {"notes": ["Because of the f moments of Np, none of the figures below is given as a value.", "In this calculation it is an insulator. Its spins are Np 3.00 μB, with what they induce around them. Spin–orbit coupling is left out, and the functional describes the f moments of Np badly, so what follows may be far from the truth.", "The chief couplings in meV, each with the first atom's number of such neighbours and how their spins lie: Np–Np −0.13 (2 at 6.60 Å, opposed), −0.23 (4 at 6.62 Å, half opposed), −0.01 (2 at 7.79 Å, parallel), −0.10 (2 at 8.67 Å, opposed), −0.02 (4 at 9.49 Å, half opposed).", "All of one atom's couplings add up to: Np +0.41 meV. In such a sum each counts as positive where it favours this order. The model fades them out between 7 and 14 Å, and each sum is of the faded ones, though the chief couplings are given whole. Pairs that the crystal's symmetry relates have different couplings in this order, which no Heisenberg model on a rigid lattice would give. The couplings are therefore averaged, and then add up to: Np +0.40 meV. In the model, parallel spins lie 0.93 meV per spin above this order, with the structure held.", "Cooled in UppASD, the model ends in another collinear order, 0.20 meV per spin below this order. That gain is 50.5% of the cooled state's energy. In that state the Np–Np pairs at 6.60 Å that are opposed in this order have a mean cosine of +1.00, and the Np–Np pairs at 6.62 Å that are parallel in this order have a mean cosine of −1.00. That is for the averaged couplings. With those that were calculated, a small turn lowers this order's energy markedly, so a canted state or another order may lie lower.", "In a classical Monte Carlo (UppASD) the cooled state orders at 1.8 K, against 3.1 K in mean field. That state isn't the collinear order that was calculated. Couplings from small turns may not hold so far from the calculated order, so they suggest only that turning some spins would lower it. The Curie–Weiss temperature is −5.6 K for these classical spins.", "In our tests this response put near neighbours' couplings up to about 4 meV too far in favour of the order that it started from. With couplings as weak as these, that can decide whether the order is stable, and raise its temperature and its magnons' energies and speeds.", "The remaining notes are on the crystal's structure and ground state.", "The magnetic order is undecided, since the orders that were compared may have ended in different structures or states."]}, "run_times": {"this_property": ["r²SCAN single point (22 atoms, 32 k-points, spin-polarised, light settings): 39 s on 16 vCPUs (AMD EPYC).", "r²SCAN single point with exchange couplings (22 atoms, 40 k-points, spin-polarised): 6.0 min on 32 vCPUs (AMD EPYC).", "UppASD, classical Heisenberg Monte Carlo temperature scan with the model's ground state (2 spins and 42 couplings per cell, supercells of some thousands of spins): 24 s on 16 vCPUs (AMD EPYC).", "Together these used 3.5 vCPU-hours."]}}